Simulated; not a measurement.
{"formula": "Co2MnSn", "space_group": "Fm-3m", "property": "lattice thermal conductivity", "of": {"temperature_K": 300}, "method": {"name": "the phonons' Boltzmann equation with three-phonon, four-phonon and isotope scattering but none by electrons or spins, and wave-like tunnelling between branches, on forces from r²SCAN", "program": "The DFT code, phono3py 4.13 and FourPhonon 1.3, with our own scripts for the force constants", "known_error": "In our test on six metals, against the lattice's part in published calculations that have the electrons' scattering, three came within 15% and three were about 2 to 4 times too high, and four carbides and nitrides that we checked for their high values were 4 to 9 times too high."}, "notes": ["The crystal is taken as perfectly ordered, and any mixing of its elements on one kind of site, as in a solid solution, would usually lower the conductivity, and greatly if their masses differ widely.", "The conductivity is a mean over directions, for the perfect lattice as it is at 0 K, whether or not that survives to this temperature.", "The force constants were fitted to the forces in 72 randomly displaced supercells, without the long-range forces of Born charges, which need a gap.", "The forces are those of its ferromagnetic order at 0 K. Heat that the spins carry is left out, and so is their scattering of phonons.", "In r²SCAN the crystal has no gap, or one of under 0.1 eV. Heat that electrons carry, which is most of a good metal's, is left out, and so is their scattering of phonons. In our test, InAs, InSb and black phosphorus, whose calculated gaps are under 0.1 eV, came within 13% of their measured conductivities. Cu, TiC and θ-TaN came within 15% of the lattice's part in published calculations that have that scattering, but W was 4 times as high. Al was about 2 to 3.5 times as high as published even without it.", "The strongest bonds set the cubic forces' share, which says little of a loosely held atom.", "The carriers' medians are weighted by the heat that each mode carries, and that of the free path needn't be the product of the other two. These medians follow whichever modes still carry the heat, so more scattering can raise them.", "Branches are counted from the lowest at each wavevector.", "The phonons' mesh has 3,375 wavevectors, and a listed mode's share of the heat is that of all its equivalent wavevectors together. The modes nearest Γ also stand for the longer waves that the mesh misses, so their shares, and those of the lowest frequencies, depend on the mesh.", "Tunnelling between branches is in the conductivity, and is left out of the shares of the heat and of the medians. Tunnelling isn't calculated again for any figure in grains, with one isotope or without four-phonon scattering.", "The grains' walls are taken to scatter every phonon.", "The heat capacity and the diffusivity too are the vibrations' alone.", "The supercells' electrons are smeared by 0.2 eV, which weakens any anomaly that comes from the Fermi surface.", "Wavevectors q are in the reciprocal axes of the conventional cell.", "The values leave out spin–orbit coupling.", "The remaining notes are on the crystal's structure and ground state.", "A non-collinear magnetic order, of which none was calculated, may be lower.", "r²SCAN can give a metal moments that are too large, or that the real one lacks, and can choose the wrong order."], "structure": {"cell": {"a": 5.951}, "sites": [["Co", "8c", 0.25, 0.25, 0.25], ["Mn", "4a", 0, 0, 0], ["Sn", "4b", 0.5, 0.5, 0.5]], "relaxed_in": "r²SCAN", "starting_structure": "a measured one from the Crystallography Open Database"}, "values": {"conductivity_W_per_m_K": 19, "isotopically_pure_conductivity_W_per_m_K": 20, "conductivity_in_100_nm_grains_W_per_m_K": 14, "lattice_thermal_diffusivity_mm2_per_s": 6.7, "isochoric_heat_capacity_MJ_per_m3_K": 2.91, "heat_carriers": {"median_free_path_nm": 27, "median_speed_km_per_s": 2.5, "median_lifetime_ps": 11, "percent_of_heat_capacity_that_carries_half_the_heat": 5.4}, "frequency_below_which_heat_is_carried_cm-1": {"50%": 118, "90%": 219}, "percent_of_heat_by_frequency_cm-1": {"0 to 25": 3, "25 to 50": 13, "50 to 75": 12, "75 to 100": 13, "100 to 125": 11, "125 to 150": 5, "150 to 175": 5, "175 to 200": 18, "200 to 225": 12, "225 to 250": 6, "over 250": 1}, "percent_of_heat_by_branch": {"1": 20, "2": 15, "3": 22, "4": 7, "5": 9, "6": 13, "7 to 12": 13}, "modes_that_carry_the_most_heat": [{"branch": 3, "at": "q = (2/15, 0, 0)", "equivalent_wavevectors": 6, "frequency_cm-1": 39, "speed_km_per_s": 5.1, "lifetime_ps": 92, "percent_of_heat": 3.0}, {"branch": 3, "at": "q = (1/15, 1/15, 1/15)", "equivalent_wavevectors": 8, "frequency_cm-1": 39, "speed_km_per_s": 5.9, "lifetime_ps": 38, "percent_of_heat": 2.4}, {"branch": 3, "at": "q = (1/5, 1/15, 1/15)", "equivalent_wavevectors": 24, "frequency_cm-1": 69, "speed_km_per_s": 5.4, "lifetime_ps": 16, "percent_of_heat": 1.8}, {"branch": 2, "at": "q = (1/15, 1/15, 1/15)", "equivalent_wavevectors": 8, "frequency_cm-1": 19, "speed_km_per_s": 2.9, "lifetime_ps": 110, "percent_of_heat": 1.6}, {"branch": 1, "at": "q = (1/15, 1/15, 1/15)", "equivalent_wavevectors": 8, "frequency_cm-1": 19, "speed_km_per_s": 2.9, "lifetime_ps": 110, "percent_of_heat": 1.6}, {"branch": 3, "at": "q = (1/5, 1/5, 1/15)", "equivalent_wavevectors": 24, "frequency_cm-1": 92, "speed_km_per_s": 5.2, "lifetime_ps": 17, "percent_of_heat": 1.6}, {"branch": 3, "at": "q = (2/15, 2/15, 0)", "equivalent_wavevectors": 12, "frequency_cm-1": 61, "speed_km_per_s": 5.6, "lifetime_ps": 23, "percent_of_heat": 1.5}, {"branch": 3, "at": "q = (4/15, 2/15, 0)", "equivalent_wavevectors": 24, "frequency_cm-1": 91, "speed_km_per_s": 5.1, "lifetime_ps": 16, "percent_of_heat": 1.4}], "heat_capacity_weighted_anharmonic_linewidth_percent_of_frequency": 0.48, "cubic_forces_at_classical_thermal_displacements_percent_of_harmonic": 15, "four_phonon_percent_of_heat_carrying_phonons_scattering": 9, "tunnelling_percent_of_conductivity": 2}, "ground_state": {"method": "r²SCAN", "program": "dft", "energy_above_hull_meV_per_atom": 0, "magnetic_order": "ferromagnetic"}, "notes_on_the_results": {"notes": ["The conductivity would be 13% higher without four-phonon scattering, and 7% lower in the relaxation-time approximation.", "Our own correction for the longest sound waves, which phono3py's mesh samples poorly, gives 5% of the conductivity.", "A separate calculation of its harmonic spectrum, by frozen waves, found no imaginary mode at its own wavevectors."]}, "run_times": {"this_property": ["Drawing of randomly displaced supercells: 1 s on 4 vCPUs (AMD EPYC).", "r²SCAN single point, 76 runs (spin-polarised): from 43 s (16 atoms, 100 k-points) to 6.2 min (32 atoms, 96 k-points) on 16 vCPUs, summing to 2.8 h.", "phono3py and FourPhonon, phonon Boltzmann transport with three-phonon scattering and randomly sampled four-phonon processes, after a fit of force constants to given forces (4 atoms, 3,375 three-phonon q-points): 71 s on 16 vCPUs (Intel Xeon).", "Together these used 45 vCPU-hours."]}}